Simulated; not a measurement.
{"formula": "Cr5Ir6Ga", "space_group": "Immm", "property": "orbital make-up of the electronic states", "method": {"name": "r²SCAN, with Löwdin's projections of the states", "program": "our DFT code", "known_error": "In our tests on 61 crystals, our DFT code and VASP agreed within 0.05 eV on a centre and 1 point on a share nine times in ten, but another choice of orbitals often changes a share by 10 to 60% of itself, and typically moves a centre by 0.1 eV, or by 0.3 for an early metal's d and 0.7 for a metal's p."}, "notes": ["Our DFT code projects the states on free atoms' orbitals, made orthogonal by Löwdin's method, and our own script averages over energy, so counts and shares are approximate.", "A shell's centre is the mean energy of the middle 80% of its filled states, over all its element's atoms, and its marks are the means around their 10% and 90% points. Its count includes its share of the bonds, so a formally empty shell has one too.", "Energies are from the Fermi level, and states are counted down to −12 eV, or −17 for Cr 3d, Ga 4s and Ga 4p. A shell may have gaps between its marks, so its centre is a mean and needn't be a level. Weight in a distant band can pull a mark far out, and the centre too.", "Densities of states are of both spins, and are converged to about 5%, except beside narrow peaks and in dips. Those at the Fermi level are averaged over about 0.1 eV, so beside a steep edge they take in its tail.", "The rest of the states lies in shells that aren't named, such as most elements' outer s, or in no orbital, as between the atoms. Most metals' empty p shells aren't projected on, so their neighbours' counts and shares take in part of that weight.", "These states are calculated without spin–orbit coupling, which would split Ir 5d.", "The remaining notes are on the crystal's structure and ground state.", "r²SCAN can give a metal moments that are too large, or that the real one lacks, and can choose the wrong order.", "r²SCAN's large moments on Cr made several metals' volumes over 5% too large in our tests."], "values": {"filled_shells": {"Cr 3d": {"electrons_per_atom": 4.9, "centre_eV": -2.1, "lower_mark_eV": -4.9, "upper_mark_eV": -0.4}, "Ir 5d": {"electrons_per_atom": 8.0, "centre_eV": -3.17, "lower_mark_eV": -5.4, "upper_mark_eV": -0.9}, "Ga 4s": {"electrons_per_atom": 1.2, "centre_eV": -7.54, "lower_mark_eV": -9.8, "upper_mark_eV": -1.2}, "Ga 4p": {"electrons_per_atom": 2.5, "centre_eV": -4.35, "lower_mark_eV": -7.2, "upper_mark_eV": -0.8}}, "states_at_the_fermi_level_per_eV_per_atom": 0.87, "mean_states_per_eV_per_atom_in_ranges_from_the_fermi_level": {"−1.5 to 0 eV": 1.23, "−0.3 to 0 eV": 0.97, "0 to 0.3 eV": 0.68, "0 to 1.5 eV": 0.51}, "shares_at_the_fermi_level_percent": {"Cr 3d": 44, "Ir 5d": 40, "Ga 4p": 2, "Ga 4s": 1, "the rest": 13}, "states_at_the_fermi_level_per_eV_per_atom_of_its_element": {"Cr 3d": 0.92, "Ir 5d": 0.69, "Ga 4s": 0.095, "Ga 4p": 0.23}}, "structure": {"cell": {"a": 3.915, "b": 7.127, "c": 11.767}, "sites": [["Cr", "2a", 0, 0, 0], ["Cr", "4i", 0, 0, 0.3199], ["Cr", "4j", 0.5, 0, 0.1579], ["Ir", "4h", 0, 0.2361, 0.5], ["Ir", "8l", 0, 0.257, 0.1673], ["Ga", "2d", 0.5, 0, 0.5]], "relaxed_in": "r²SCAN", "starting_structure": "a calculated one from the Alexandria database"}, "ground_state": {"method": "r²SCAN", "program": "our DFT code", "energy_above_hull_meV_per_atom": 0, "magnetic_order": "antiferromagnetic"}, "notes_on_the_results": {"notes": ["Within 1.5 eV of the Fermi level the density of states, per eV and atom and averaged over about 0.1 eV, is highest (1.50) at −0.80 eV. Within 1.5 eV of the Fermi level it is lowest (0.40) at the upper end of that range."]}, "run_times": {"this_property": ["Our DFT code, r²SCAN single point with density of states (24 atoms, 135 k-points, 918-point k-mesh for the density of states, spin-polarised): 2.1 min on 16 vCPUs (AMD EPYC)."]}}